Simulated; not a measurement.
{"formula": "Pt8Cu2In", "space_group": "C2/m", "property": "plasma frequency and Fermi velocity", "method": {"name": "r²SCAN", "program": "The DFT code and BoltzTraP2 26.3.1", "known_error": "In our tests on 28 metals, its plasma frequencies missed the measured ones by 13% in the median and were mostly too high, most of all in the magnets Fe and FeSn, at 1.7 and 2.6 times the measured."}, "notes": ["BoltzTraP2 interpolated the bands from 7352 irreducible k-points. The sums over the Fermi surface are at 300 K, without spin–orbit coupling. The plasma frequency is Drude's, unscreened. All electrons are taken to have one mean free path λ, which isn't calculated. Correlations that make electrons heavier are left out."], "structure": {"cell": {"a": 14.114, "b": 3.922, "c": 6.209, "beta": 105.7}, "sites": [["Pt", "4i", 0.0975, 0, 0.4564], ["Pt", "4i", 0.1835, 0, 0.9152], ["Pt", "4i", 0.3578, 0, 0.8029], ["Pt", "4i", 0.4503, 0, 0.2791], ["Cu", "4i", 0.2726, 0, 0.3634], ["In", "2a", 0, 0, 0]], "relaxed_in": "r²SCAN", "starting_structure": "a calculated one from the Alexandria database"}, "values": {"plasma_frequency_eV": 3.32, "rms_fermi_velocity_1e5_m_per_s": 3.04, "resistivity_times_mean_free_path_1e-16_ohm_m2": 16.4, "lowest_plasma_frequency_eV": 3.16, "highest_plasma_frequency_eV": 3.56, "resistivity_times_mean_free_path_along_best_axis_1e-16_ohm_m2": 14.8, "resistivity_times_mean_free_path_along_worst_axis_1e-16_ohm_m2": 19.9}, "ground_state": {"method": "r²SCAN", "program": "dft", "energy_above_hull_meV_per_atom": 47, "magnetic_order": "none"}, "notes_on_the_results": {"notes": ["The plasma frequency is 3.56 eV at 13° from the normal to the ab plane, 3.24 at 13° from a and 3.16 along b, with a root mean square of 3.32. On their own k-mesh, these sums have 0.69 states per eV and atom at the Fermi level.", "The resistivity times λ is 14.8 × 10⁻¹⁶ Ω m² at 22° from the normal to the ab plane, 15.4 along b and 19.9 along [10−1], with a harmonic mean of 16.4."]}, "run_times": {"this_property": ["r²SCAN single point with band energies, 18 runs (11 atoms, 315 k-points): from 15 s (bands at 320 k-points) to 65 s (bands at 947 k-points) on 16 vCPUs, summing to 9.1 min.", "BoltzTraP2, band interpolation and Boltzmann transport, 4 runs (11 atoms, 8 bands): from 3 s (128 irreducible k-points) to 33 s (2,740 irreducible k-points) on 4 vCPUs (Intel Xeon), summing to 48 s.", "BoltzTraP2, band interpolation and Boltzmann transport (11 atoms, 8 bands, 7,352 irreducible k-points): 2.5 min on 32 vCPUs (Intel Xeon).", "Together these used 3.8 vCPU-hours."]}}